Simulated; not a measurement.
{"defect": "a regular Si atom, as a place where a carrier may trap itself", "place": "0.9 Å into the amorphous SiO₂ from interface 3, the second interface of SiO₂ with HfO₂", "stack": "HfO₂/SiO₂ on Si₀.₇₅Ge₀.₂₅(001)", "series": ["regular sites of one stack as traps, in a stack of HfO₂/SiO₂ on Si₀.₇₅Ge₀.₂₅(001)"], "model": "The clean cell has 289 atoms and is 10.9 × 10.9 Å in the plane. It repeats 16 Å of Si₀.₇₅Ge₀.₂₅, 6 Å of amorphous SiO₂, 10 Å of amorphous HfO₂ and 6 Å of amorphous SiO₂, with no vacuum. The cell is a periodic stack of 16 Å of Si₀.₇₅Ge₀.₂₅(001), at Si's r²SCAN lattice in the plane, and 10 Å of amorphous HfO₂, of about 9.5 g/cm³, with 6 Å of amorphous SiO₂ between them on each side. The alloy is ordered, and its outermost plane on each face is all Si. The channel's two faces have 24 Si–O and 4 Si–H bonds, and 2 Si–Si between their own atoms. The film has just enough oxygen to close every shell. The learned potentials NEP89 and PET-MAD melted the film and cooled it over about 160 ps, with restraints that kept the faces' chosen bonds, the layers and a small dipole, and kept it from crystallising. It was chosen from several such quenches for a clean gap and a weak field in the channel, in r²SCAN, as HfO₂/SiO₂ on Si(001), whose elements were then changed. r²SCAN made and undid 12 defects in it, to let it settle, and relaxed its atoms and its period. A real interface has many local structures, and this is only one model.", "method": "Plane-wave PAW DFT in our DFT code, with waves that fade out about a cutoff of 510 eV and end at 561, the one k-point (¼, ¼, ¼) and 0.01 eV of Gaussian smearing. The meta-GGA r²SCAN and the screened hybrid HSE06 each relaxed all the atoms, at a fixed lattice. The learned potential PET-MAD, which knows no charge, relaxed 40 starts near this site and proposed 8 forms. Rough neutral single points, and then the relaxed states' orbitals, suggested which charges could be stable with the Fermi level between about -1.6 and 2.5 eV on HSE06's scale below. No charge past ±4 was tried, nor past ±2 in a cell that differs from the clean one only by an O atom or an added H. r²SCAN relaxed the likeliest forms, and some that were built by rule, with the charge 0 or −1. In each charge that it held, it also relaxed any new form among the lowest two that another learned potential found from those forms and 32 or more distortions. That search had two rounds, whose starts and forms are counted together, repeats included. The second had more and other distortions, and handed up to twice as many forms to r²SCAN. HSE06 relaxed the lowest of them and further starts, with the charge 0 or −1. Each charge's lowest state was then solved again, in every functional, with a free spin and a search for lower electronic states. A charge counts only if it stays at the defect. Its periodic images are removed by this study's own solution of Komsa and Pasquarello's model, with a Gaussian charge and a fitted dipole between layers of calculated permittivity, lined up at the far atoms. As a check, HSE06 relaxed each state again in a cell of twice the area, without that search. A layer's band edges are calculated apart, in the same functional on a k-mesh, and lined up by the potential at its inner atoms. They are the bulk material's, and lack a thin layer's confinement, though a monolayer's are those of the lone sheet. A crystal's have r²SCAN's shift from spin–orbit coupling, which nothing else has, and a glass's lie in the tails of its bands. No energy has vibrations or temperature.", "known_errors": "Against 10 measured levels of dangling bonds at Si and SiC under SiO₂, HSE06 was 0.58 eV off on average (28% of the gap). That failed our check, as it did no better between like cases than predicting no change. On Si its +1/0 levels were on average 0.31 eV too low (28%), and its 0/−1 levels 0.13 eV too high (12%). On SiC those of a C adatom over a second-layer C, which may not be the measured centre, were 2.01 eV too high (62%). Against 46 measured levels of main-group defects in bulk crystals, placed in the middle of such stacks' channels, HSE06 gave a value for 43, and was 0.13 eV off on average (7% of the gap). That missed our marks, but beat predicting no change between like cases. Against 24 measured levels of transition metals placed likewise, HSE06 was 0.18 eV off on average (13% of the gap). That passed our check. Against 9 measured levels in insulators, which are less surely assigned, HSE06 gave a value for 7, and was 0.54 eV off on average (8% of the insulator's calculated gap), mostly too low. That missed our marks, but beat predicting no change between like cases. Against 36 measured valence offsets at insulators, HSE06 was 0.73 eV off on average (36% of their size), mostly too low. That missed our marks, but beat predicting no change between like cases. HSE06's isotropic hyperfine couplings were a median of 22% from 9 measured ones. That missed our marks, but beat predicting no change between like cases. This stack's HSE06 barrier for holes from amorphous HfO₂ into amorphous SiO₂, as a mean over its interfaces, is 0.54 eV (53%) under the median of 2 laboratories' measurements. A 4×4 k-mesh moved r²SCAN's formation energies of seven defects by up to 0.03 eV (about 1%) in a stack on Si that is 12 Å wide, and a Si vacancy's by 0.18 eV (about 5%) in one of 11 Å. The search for forms had one round unless the method says two, and it can miss a lower one, above all in a glass. After one round, a harder search put some charge over 0.1 eV lower in r²SCAN in 18 of 70 random defects, by 0.55 eV on average (19% of those formation energies) and up to 1.3. After two, a third round did so in 8 of 50 others, by 0.47 eV on average (23% of those formation energies) and up to 1.0. A state with fewer than two unpaired electrons had our DFT code's light search for lower electronic states, and its standard one lowered none of 180 such states. In 139 defects, VASP's r²SCAN levels on the same structures differed by 0.02 eV on average (0.8% of the first layer's HSE06 gap).", "notes": ["The clean stack has this site as it stands, so the formation energies are only those of charging or reshaping it.", "None of the other charges that were tried gave HSE06 a deep level in that range. This cell can't show a shallow level.", "The defect may have further levels in its own layer's wider gap, since a charge whose orbital lies in the bands of Si₀.₇₅Ge₀.₂₅ can't be kept on it here."], "conventions": "Edges, levels and orbitals count from each functional's own valence edge of Si₀.₇₅Ge₀.₂₅, where that layer comes nearest to the defect. A formation energy has the Fermi level there. Atoms keep their numbers in the clean stack. The near atoms' places count from the defect's centre, with z across the layers. Each is at its periodic image nearest that, so a bond may cross the cell's edge. An IAO charge is an atom's charge in our DFT code's intrinsic atomic orbitals.", "the_site_in_the_clean_stack_in_HSE06": {"atoms": [{"atom": "Si198", "bonds_angstrom": ["O 1.591", "O 1.631", "O 1.654", "O 1.688"], "bond_angles_degrees": [92.9, 101.2, 107.1, 112.4, 117.8, 124.9], "iao_charge": 1.77}]}, "band_edges_eV": {"HSE06": {"Si₀.₇₅Ge₀.₂₅": {"valence": 0.0, "conduction": 0.91}, "amorphous HfO₂": {"valence": -3.51, "conduction": 2.05}, "amorphous SiO₂": {"valence": -4.14, "conduction": 3.33}}, "HISS": {"Si₀.₇₅Ge₀.₂₅": {"valence": 0.0, "conduction": 1.17}, "amorphous HfO₂": {"valence": -3.94, "conduction": 2.42}, "amorphous SiO₂": {"valence": -4.69, "conduction": 3.86}}, "TASK": {"Si₀.₇₅Ge₀.₂₅": {"valence": 0.0, "conduction": 0.84}, "amorphous HfO₂": {"valence": -3.25, "conduction": 2.07}, "amorphous SiO₂": {"valence": -3.91, "conduction": 4.59}}, "r²SCAN": {"Si₀.₇₅Ge₀.₂₅": {"valence": 0.0, "conduction": 0.57}, "amorphous HfO₂": {"valence": -2.99, "conduction": 1.45}, "amorphous SiO₂": {"valence": -3.54, "conduction": 2.83}}, "G₀W₀ from HSE06, in the bulk crystal, on HSE06's scale, with no like correction to the defect's levels": {"known_error": "G₀W₀'s edges aren't shown to be better than the hybrids'. It has no vertex terms or vibrations, its gap of Si is 1.41 eV, or 26% over the 1.12 measured at room temperature, and a start from r²SCAN made seven crystals' gaps 6 to 15% narrower.", "Si₀.₇₅Ge₀.₂₅": {"valence": -0.55, "conduction": 0.63}}}, "lowest held charges as the Fermi level rises through the gap of Si₀.₇₅Ge₀.₂₅": {"HSE06": ["0"], "HISS": ["0"], "TASK": ["0"], "r²SCAN": ["0"]}, "charge_states": [{"charge": "0", "formation_energy_eV": {"HSE06": 0.0, "HISS": 0.0, "r²SCAN": 0.0}, "in_HSE06": {"net_spin_moment_mu_B": 0, "atoms": [{"atom": "Si198", "bonds_angstrom": {"O280": 1.591, "O223": 1.63, "O145": 1.654, "O192": 1.688}, "bond_angles_degrees": [92.9, 101.2, 107.1, 112.4, 117.8, 124.9], "iao_charge": 1.77, "iao_charge_in_the_clean_stack": 1.77}], "largest_move_of_a_host_atom_angstrom": {"within 5 Å": 0.0, "beyond": 0.0}, "included_correction_for_periodic_images_eV": 0.0, "near_atoms_angstrom": {"Si198": [0.0, 0.0, 0.0], "O280": [0.69, -1.02, -1.01], "O223": [0.81, -0.1, 1.41], "O145": [-1.65, 0.01, -0.15], "O192": [0.13, 1.65, -0.34], "O209": [-0.95, -2.63, 0.76], "Si166": [1.33, 2.47, -1.15], "Hf266": [-2.32, 2.01, -0.13], "Si257": [2.11, 0.11, 2.38], "O162": [2.79, 1.91, -0.89], "Hf250": [1.55, -2.7, -1.69], "O240": [1.0, 2.28, -2.72], "Si181": [-1.55, -3.34, -0.58], "O155": [-2.96, 1.67, 1.73], "O219": [-1.97, 2.54, -2.2], "O177": [2.89, 1.51, 2.16], "O159": [-0.53, -3.45, -1.85]}}, "change of HSE06's formation energy in a cell of twice the area, eV": 0.0, "higher_forms_without_the_electronic_search": {"r²SCAN": [{"eV_higher": 1.07, "net_spin_moment_mu_B": 0, "new_bonds_angstrom": {"Si198–O209": 1.85}, "broken_bonds_angstrom": {"O192–Si198": 2.84}}, {"eV_higher": 1.52, "net_spin_moment_mu_B": 0, "new_bonds_angstrom": {"O162–Si198": 1.74}, "broken_bonds_angstrom": {"O145–Si198": 3.2}}]}}], "charges_tried_and_not_held": {"HSE06": {"−1": "an electron lay in the stack's own empty states, wholly or in part"}, "r²SCAN": {"−1": "an electron lay in the stack's own empty states, wholly or in part"}}, "run_times": ["r²SCAN relaxation in our DFT code, 5 runs (289 atoms): 197 to 435 s each on 16 vCPUs (AMD EPYC, Intel Xeon).", "search of the defect's forms with the learned potential PET-MAD, 2 runs (289 atoms): 244 to 418 s each on 16 vCPUs (AMD EPYC).", "r²SCAN single point with a search for lower states in our DFT code, 2 runs (289 atoms): 242 to 366 s each on 32 vCPUs (AMD EPYC, Intel Xeon).", "r²SCAN rough single points on the proposed forms in our DFT code (289 atoms): 256 s on 16 vCPUs (AMD EPYC).", "r²SCAN relaxation in our DFT code (289 atoms): 780 s on 32 vCPUs (Intel Xeon).", "relaxations with a learned potential, and not DFT, 2 runs (289 atoms): 6 to 13 s each on one shared H100.", "HSE06 relaxation in our DFT code (289 atoms): 642 s on 32 vCPUs (AMD EPYC).", "HSE06 single point with a search for lower states in our DFT code, 2 runs (289 atoms): 76 to 87 s each on one H200.", "HSE06 relaxation in our DFT code, 3 runs (289 to 578 atoms): 22 to 176 s each on one H200.", "HISS single point with a search for lower states in our DFT code (289 atoms): 103 s on one H200.", "HISS single point with a search for lower states in our DFT code (289 atoms): 105 s on one H100.", "TASK single point with a search for lower states in our DFT code, 2 runs (289 atoms): 222 to 500 s each on 32 vCPUs (AMD EPYC, Intel Xeon).", "HSE06 relaxation in our DFT code (578 atoms): 82 s on one H100."]}